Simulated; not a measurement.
{"series": "Loss of PMe3 from MMe2(PMe3)2 as a neutral molecule, in the gas", "what_changes": "the central atom, M", "about": "These values are gathered from the members' own records, and the series may have further members that aren't given here. A pair of members is compared in the methods that have both. The methods disagree on it if two put it in opposite orders, each by more than any stated margin, and it's otherwise too close to tell if one is within that margin. Signs are counted likewise. A percentage is null where the mean size is within the margin. Agreement between methods doesn't show that they're right.", "quantities": [{"quantity": "the reaction's enthalpy at 298 K, in kJ/mol", "methods_and_checks": ["Single points, in Gaussian bases, on PBE0-D3(BJ) structures, with shared vibrational and spin–orbit terms. CCSD(T) is in a triple-zeta basis, with MP2's correction to quadruple zeta. A member may never have been made. The check that follows covers only the members that are marked as within it. On 25 measured binding enthalpies of neutral ligands (mostly CO on transition metals, and amines and ethers on group 13), ωB97M-V is off by a mean of 13 kJ/mol (12%), and misses the marks that were set beforehand."], "members": [{"member": "PdMe2(PMe3)2", "ωB97M-V": 141.6, "PBE0-D3(BJ)": 146.2, "r²SCAN-D4": 144.9, "ωB97M(2)": 154.7, "CCSD(T)": 147.3}, {"member": "PtMe2(PMe3)2", "ωB97M-V": 188.6, "PBE0-D3(BJ)": 192.2, "r²SCAN-D4": 186.1, "ωB97M(2)": 198.5, "CCSD(T)": 187.6}], "agreement": {"margin": 4.0, "all methods": {"on_each_member's_sign": {"agree": 2, "disagree": 0}, "on_each_pair's_order": {"agree": 1, "disagree": 0}}, "PBE0-D3(BJ) against ωB97M-V": {"on_each_member's_sign": {"agree": 2, "disagree": 0}, "on_each_pair's_order": {"agree": 1, "disagree": 0}, "mean_difference": 4.1, "mean_absolute_difference_as_percent_of_the_mean_size": 2.5, "mean_absolute_difference_in_changes_between_members_as_percent_of_their_mean_size": 2.1}, "r²SCAN-D4 against ωB97M-V": {"on_each_member's_sign": {"agree": 2, "disagree": 0}, "on_each_pair's_order": {"agree": 1, "disagree": 0}, "mean_difference": 0.4, "mean_absolute_difference_as_percent_of_the_mean_size": 1.8, "mean_absolute_difference_in_changes_between_members_as_percent_of_their_mean_size": 12.3}, "ωB97M(2) against ωB97M-V": {"on_each_member's_sign": {"agree": 2, "disagree": 0}, "on_each_pair's_order": {"agree": 1, "disagree": 0}, "mean_difference": 11.5, "mean_absolute_difference_as_percent_of_the_mean_size": 7.0, "mean_absolute_difference_in_changes_between_members_as_percent_of_their_mean_size": 6.8}, "CCSD(T) against ωB97M-V": {"on_each_member's_sign": {"agree": 2, "disagree": 0}, "on_each_pair's_order": {"agree": 1, "disagree": 0}, "mean_difference": 2.35, "mean_absolute_difference_as_percent_of_the_mean_size": 2.0, "mean_absolute_difference_in_changes_between_members_as_percent_of_their_mean_size": 14.3}}}, {"quantity": "the length of the bond that breaks, in Å", "methods_and_checks": ["Relaxed in PBE0-D3(BJ), in the DFT code. On 33 measured gas-phase bond lengths, PBE0-D3(BJ) is off by a mean of 0.009 Å (0.5%), and passes the marks that were set beforehand."], "members": [{"member": "PdMe2(PMe3)2", "PBE0-D3(BJ)": 2.292}, {"member": "PtMe2(PMe3)2", "PBE0-D3(BJ)": 2.267}]}]}